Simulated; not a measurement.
{"formula": "Eu3Fe5O12", "space_group": "Ia-3d", "property": "the elastic constants, and the bulk, shear and Young's moduli, in HSE06", "method": {"name": "small strains in HSE06, starting from the crystal as relaxed in HSE06", "program": "dft", "run_in": "HSE06", "as_run": ["The DFT code strained the relaxed crystal in HSE06. Its stresses aren't corrected for its coarse k-mesh, since we make no such correction for a magnetic insulator."], "in_general": "The crystal is relaxed in HSE06, with D3 dispersion if its ground state is in HSE06+D3 or has layers, chains or molecules, and strained slightly along each independent direction, in its magnetic order. Each cell's atoms are relaxed on a coarse k-mesh, and r²SCAN's change of stress on a fine one corrects for that, except in magnetic, correlated or nearly gapless insulators. The moduli are Hill's means at 0 K. The DFT code relaxes the crystal and each strained cell's atoms, and gives the stresses. Our own scripts combine them and fit the constants."}, "notes": ["The DFT code strained the relaxed crystal in HSE06. Its stresses aren't corrected for its coarse k-mesh, since we make no such correction for a magnetic insulator."], "values": {"bulk_modulus_in_HSE06_in_GPa": 159, "shear_modulus_in_HSE06_in_GPa": 77, "Young's_modulus_in_HSE06_in_GPa": 200}, "structure": {"cell": {"a": 12.483}, "sites": [["Eu", "24c", 0.125, 0, 0.25], ["Fe", "16a", 0, 0, 0], ["Fe", "24d", 0.375, 0, 0.25], ["O", "96h", 0.028, 0.0544, 0.6501]], "relaxed_in": "HSE06", "starting_structure": "a measured one from the Crystallography Open Database"}, "notes_on_the_results": {"notes": ["Elastic constants in GPa (atoms relaxed under strains of about 1%): C₁₁ = 266, C₁₂ = 106, C₄₄ = 75.4.", "A polycrystal, by Hill's mean: bulk modulus 159 GPa, shear modulus 77.3 GPa, Young's modulus 200 GPa, Poisson's ratio 0.29."]}, "run_times": {"this_calculation": ["HSE06 relaxation in a fixed cell for the elastic constants, 3 runs (80 atoms, 2×2×2 k-mesh, spin-polarised): from 5.1 min (2 steps) to 9.7 min (5 steps) on 32 vCPUs (Intel Xeon), summing to 22 min."]}}